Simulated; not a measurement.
{"formula": "Mg3N2", "space_group": "Ia-3", "property": "point defect", "of": {"defect": "V on Mg's site"}, "method": {"name": "r²SCAN supercell at one k-point, searched from several starting structures in PBEsol, relaxed in VASP, given its energies by single points in our DFT code, corrected for its size, and set against HSE06's band edges", "program": "VASP 6.6.1 for the supercells' structures, with our DFT code for their energies, our DFT code for the band edges and the permittivity, and pydefect 0.10.1 for the correction", "known_error": "Twenty-nine levels of Ti to Cu, nearly all in tetrahedral semiconductors, were 0.2 eV from measured ones on average, but both in gaps of over 3.5 eV were 0.8 too high; formation energies were 0.5 eV off for Schottky and Frenkel pairs, nearly all in halides, and a like calculation of neutral oxygen vacancies was 0.8 eV off. All those tests but the oxygen vacancies' had VASP's energies for the supercells, and not our DFT code's. The cells weren't relaxed again in our DFT code, which would usually change the energies only slightly. A capture's relaxation and emission peak are more sensitive to that."}, "notes": ["Aligned by the mean electrostatic potential, HSE06's valence-band top lies 0.60 eV below r²SCAN's, and its conduction-band bottom 0.06 eV below r²SCAN's, whose gap is 2.21 eV with the supercell's settings. Unless it is said below, a deep level stays put while those edges move, so its depth changes by that edge's shift.", "Where V has a partly filled d or f shell, its levels are less sure, since r²SCAN misplaces such a shell.", "The remaining notes are on the crystal's structure and ground state.", "The gap in r²SCAN is typically 20 to 30% too narrow, by our tests."], "caution": "Some of these results are doubtful; see the notes after them.", "structure": {"cell": {"a": 9.932}, "sites": [["Mg", "48e", 0.0978, 0.139, 0.6323], ["N", "8a", 0, 0, 0], ["N", "24d", 0.2808, 0, 0.25]], "relaxed_in": "r²SCAN", "starting_structure": "a calculated one from the Materials Project"}, "values": {"host_band_gap_eV": 2.75, "stable_charges": [3, 2, 1, 0], "further_charges_may_be_stable": true, "transition_levels": [{"charges": "+3/+2", "above_valence_band_eV": 1.47, "below_conduction_band_eV": 1.28}, {"charges": "+2/+1", "above_valence_band_eV": 2.0, "below_conduction_band_eV": 0.75}, {"charges": "+1/0", "above_valence_band_eV": null, "below_conduction_band_eV": null}], "formation_energy_with_fermi_level_at_valence_band_top_eV": {"+3": -4.57, "+2": -3.1, "+1": -1.09, "0": null}, "formation_energy_with_fermi_level_in_mid_gap_eV": -0.44, "growth_for_these_energies": {"favours_the_defect": "most", "chemical_potentials_from_elements_at_0_K_eV": {"V": -0.57, "Mg": -0.11}, "in_equilibrium_with": ["solid VN from the Materials Project", "solid V₂N from the Materials Project"]}, "unpaired_electrons": {"+3": 0, "+2": 1, "+1": 2}, "capture_of_a_carrier": {"charge_before": 2, "captures": "hole", "zero_phonon_line_eV": 1.47, "relaxation_energy_eV": 0.78, "mean_phonon_energy_meV": 70, "huang_rhys_factor": 11.1, "classical_barrier_to_nonradiative_capture_eV": 0.15, "emission_peak_if_radiative_eV": 0.69, "emission_width_at_300_K_eV": 0.59}}, "ground_state": {"method": "r²SCAN", "program": "our DFT code", "energy_above_hull_meV_per_atom": 0, "magnetic_order": "none"}, "notes_on_the_results": {"notes": ["Charges from +3 to −1 were calculated, in a supercell of 80 atoms whose images lie 9.9 Å apart. There, at one mean-value k-point, away from Γ, VASP relaxed 23 defect structures with PBEsol, and then, with r²SCAN, the best at each charge that the defect held. A relaxation stops, often at its first step in the second functional, once it is predicted to gain under 4 meV more in the first or 8 meV in the second, and that gain is counted. One that runs out of steps may have up to 50 meV left. The size correction (after Kumagai and Oba) uses a static permittivity of 9.7.", "The formation energies and levels are from single points in our DFT code with r²SCAN, at the same k-point, on the structures that VASP relaxed: the perfect cell's and the defect's at charges of +3, +2, +1, 0 and −1. The elements' energies are our DFT code's too, as the chemical potentials are. The structures, the spins, the orbitals that decide which states count, the band masses and the relaxation that follows a capture are VASP's. So are r²SCAN's own gap and band edges above.", "The level (+1/0) isn't given: a further electron may well be held like the one before it, but this method can't show how deeply. It isn't known whether the defect can turn negative.", "At a charge of +3, it has 4 N at 1.84 to 1.87 Å, where Mg had 4 N at 2.08 to 2.17 Å. At a charge of +2, with one unpaired electron and 91% of the atoms' spin on one V, it has 4 N at 1.89 to 2.00 Å, where Mg had 4 N at 2.08 to 2.17 Å. At a charge of +1, with two unpaired electrons and 97% of the atoms' spin on one V, it has 4 N at 2.03 to 2.11 Å, where Mg had 4 N at 2.08 to 2.17 Å.", "At a charge of +2 the defect can capture a hole from the valence-band top, which frees 1.47 eV. The atoms then move, by 1.1 amu^½ Å in mass-weighted distance, and give 0.78 eV to phonons, so the emission peaks at 0.69 eV. Of that relaxation, 0.21 eV is the correction for the cell's size, mostly for the ions' polarisation beyond it. The motion and its forces are only those within the cell. By the forces that set off that motion, the phonons' mean energy is 70 meV, and so the Huang–Rhys factor is 11. That makes the band 0.55 eV wide at half its height in the cold, and 0.59 eV at 300 K. The two states' parabolas cross 0.15 eV up, which is the classical barrier to capture without light. Any error in HSE06's gap passes into these energies. Stiff modes rule the phonons' mean energy, so the Huang–Rhys factor is a lower bound. This isn't the light of a transition within V's own d or f shells, which wasn't calculated. In our tests in GaN, this method's emission peaks were 0.15 to 0.9 eV too low.", "These further numbers aren't settled. By r²SCAN's own states, at +3, +2, +1, 0 and −1, (+1/0) lies 0.27 eV inside the conduction band.", "These numbers aren't settled, and are only for information. With the Fermi level at the valence-band top, the formation energy came out at 1.63 eV or less at a charge of 0. A bound isn't a run's energy, but that of the next charge with a weakly bound carrier added.", "With the Fermi level at the valence-band top, the formation energy is 5.36 eV at a charge of −1. By these runs that charge is never stable, and in a larger cell the defect may not keep it.", "N₂ is taken as no richer than at 1000 K and 1 bar, and all else is at 0 K. With the Fermi level less than 1.55 eV above the valence-band top its energy is below zero, so it would form until it had pushed the Fermi level back.", "The size correction reaches 1.8 eV, so the energy at a charge of +3 is less sure. Only the nearest neighbours are listed, so longer bonds may be left out. HSE06 often makes so wide a gap too narrow, by a few tenths of an eV or, in the widest, by over 2 eV, so levels may lie further from one edge or both than is given, and one just inside the true gap may be missed. The edges' error also passes into the formation energies of charged states, and of those with a shallow or localised carrier."]}, "run_times": {"this_property": ["Our DFT code, r²SCAN single point, 7 runs: from 6 s (40 atoms, 3×3×3 k-mesh) to 42 s (80 atoms, 1 k-point, spin-polarised, charged cell) on 4 vCPUs (Intel Xeon), summing to 3.3 min.", "Our DFT code, HSE06 single point with band energies (40 atoms, 3×3×3 k-mesh, bands at 1 k-point): 51 s on 16 vCPUs (AMD EPYC).", "Our DFT code, r²SCAN single point with band energies (40 atoms, 32 k-points, bands at 4 k-points): 11 s on 4 vCPUs (Intel Xeon).", "Our DFT code, r²SCAN DFPT Γ-point phonons, permittivity and Born charges with their ground state (40 atoms, 32 k-points, 32-point k-mesh for the density and further k-points of its own for the field's response): 98 s on 16 vCPUs (AMD EPYC).", "pydefect, finite-size charge corrections, 25 runs: 2 to 3 s each on 4 vCPUs, summing to 59 s.", "Its runs, timed or not, include those on the perfect crystal, and any on an element, but not those behind its hull of competing phases."]}}